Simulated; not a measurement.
{"formula": "CsSrPSe4", "space_group": "P2_1/m", "property": "electric field gradients and quadrupole couplings", "method": {"name": "r²SCAN+rVV10", "program": "dft", "known_error": "In our tests on 74 crystals, 83 quadrupole couplings of various elements lay typically 10% from the measured ones, and within 25% four times in five, though small ones can be far off."}, "notes": ["The gradients are for atoms at rest. Vzz is the tensor's principal value of largest size. A coupling is the size of eQVzz/h, for the isotope's tabulated quadrupole moment Q (Stone, IAEA, INDC(NDS)-0833, 2021). A site's number counts its element's sites in the structure's order.", "The remaining notes are on the crystal's structure and ground state.", "The gap in r²SCAN+rVV10 is typically 20 to 30% too narrow, by our tests."], "caution": "Some of these results are doubtful; see the notes after them.", "structure": {"cell": {"a": 6.743, "b": 7.106, "c": 9.806, "beta": 110.08}, "sites": [["Cs", "2e", 0.2097, 0.25, 0.422], ["Sr", "2e", 0.2729, 0.25, 0.9584], ["P", "2e", 0.6828, 0.25, 0.8105], ["Se", "2e", 0.8675, 0.25, 0.0455], ["Se", "2e", 0.8809, 0.25, 0.6741], ["Se", "4f", 0.4761, -0.0003, 0.7678]], "relaxed_in": "r²SCAN+rVV10", "starting_structure": "a calculated one from the Alexandria database"}, "values": {"sites": {"Cs": {"Vzz_1e21_V_per_m2": 5.98, "asymmetry": 0.96, "Vzz_axis": "at 63° to its shortest bond (to Se)", "isotope": "133Cs", "quadrupole_coupling_size_MHz": 0.496, "highest_NQR_line_MHz": 0.096}, "Sr": {"Vzz_1e21_V_per_m2": -3.31, "asymmetry": 0.62, "isotope": "87Sr", "quadrupole_coupling_size_MHz": 24.4, "highest_NQR_line_MHz": 3.94}, "P": {"Vzz_1e21_V_per_m2": 0.55, "asymmetry": 0.04}, "Se1": {"Vzz_1e21_V_per_m2": 45.0, "asymmetry": 0.06}, "Se2": {"Vzz_1e21_V_per_m2": 47.0, "asymmetry": 0.1}, "Se3": {"Vzz_1e21_V_per_m2": 46.2, "asymmetry": 0.03}}}, "ground_state": {"method": "r²SCAN+rVV10", "program": "dft", "energy_above_hull_meV_per_atom": 0, "magnetic_order": "none"}, "notes_on_the_results": {"notes": ["Where the asymmetry is near 1, Vzz's sign and axis say little."]}, "run_times": {"this_property": ["r²SCAN+rVV10 single point with electric field gradients (14 atoms, 90 k-points): 12 s on 16 vCPUs (Intel Xeon)."]}}